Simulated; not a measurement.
{"formula": "SrRuSbO6", "space_group": "P312", "property": "orbital make-up of the electronic states", "method": {"name": "r²SCAN, with Löwdin's projections of the states", "program": "our DFT code", "known_error": "In our tests on 61 crystals, our DFT code and VASP agreed within 0.05 eV on a centre and 1 point on a share nine times in ten, but another choice of orbitals often changes a share by 10 to 60% of itself, and typically moves a centre by 0.1 eV, or by 0.3 for an early metal's d and 0.7 for a metal's p."}, "notes": ["Our DFT code projects the states on free atoms' orbitals, made orthogonal by Löwdin's method, and our own script averages over energy, so counts and shares are approximate.", "A shell's centre is the mean energy of the middle 80% of its filled states, over all its element's atoms, and its marks are the means around their 10% and 90% points. Its count includes its share of the bonds, so a formally empty shell has one too.", "What a shell has below the lowest energy that is counted, as in the 2s bands of N, O and F, is left out, so its count can be short.", "Energies are from the valence-band top, and states are counted down to −12 eV, or −17 for Sb 5s. A shell may have gaps between its marks, so its centre is a mean and needn't be a level. Weight in a distant band can pull a mark far out, and the centre too.", "The shares of the highest filled and the lowest empty state are means over any states that are degenerate with them. Those within 0.3 eV can differ, since a flatter band nearby can outweigh that state.", "The rest of the states lies in shells that aren't named, such as most elements' outer s, or in no orbital, as between the atoms. Most metals' empty p shells aren't projected on, so their neighbours' counts and shares take in part of that weight.", "The empty d shell of Sr is projected on for the shares, and not for the counts.", "The d shell of Sr is wide enough to take in part of the neighbours' states, so its weight in the filled states can be too high.", "These states are calculated without spin–orbit coupling, which would split Sb 5p.", "The remaining notes are on the crystal's structure and ground state.", "The magnetic orders were compared without spin–orbit coupling, which is strong on Ru, and can change which is lowest.", "r²SCAN can choose the wrong magnetic order, or give one to a crystal that really has none."], "caution": "The crystal's structure or ground state is in some doubt; see the notes after the results.", "values": {"filled_shells": {"Ru 4d": {"electrons_per_atom": 5.5, "centre_eV": -3.92, "lower_mark_eV": -6.0, "upper_mark_eV": -0.2}, "Sb 5s": {"electrons_per_atom": 0.7, "centre_eV": -7.88, "lower_mark_eV": -8.3, "upper_mark_eV": -4.4}, "Sb 5p": {"electrons_per_atom": 1.0, "centre_eV": -4.84, "lower_mark_eV": -6.1, "upper_mark_eV": -2.3}, "O 2p": {"electrons_per_atom": 5.0, "centre_eV": -2.75, "lower_mark_eV": -5.7, "upper_mark_eV": -1.0}}, "shares_within_0.3_eV_of_the_valence_band_top_percent": {"O 2p": 58, "Ru 4d": 37, "Sr 4d": 1, "Sb 5p": 1, "the rest": 3}, "shares_within_0.3_eV_of_the_conduction_band_bottom_percent": {"Ru 4d": 63, "O 2p": 30, "Sb 5s": 3, "Sr 4d": 1, "Sb 5p": 1, "the rest": 2}, "shares_of_the_highest_filled_state_percent": {"O 2p": 60, "Ru 4d": 36, "Sr 4d": 1, "the rest": 3}, "shares_of_the_lowest_empty_state_percent": {"Ru 4d": 64, "O 2p": 26, "Sb 5s": 4, "Sr 4d": 1, "Sb 5p": 1, "the rest": 3}}, "structure": {"cell": {"a": 5.244, "c": 5.373}, "sites": [["Sr", "1a", 0, 0, 0], ["Ru", "1d", "1/3", "2/3", 0.5], ["Sb", "1f", "2/3", "1/3", 0.5], ["O", "6l", 0.0053, 0.3781, 0.7024]], "relaxed_in": "r²SCAN", "starting_structure": "a calculated one from the Alexandria database"}, "ground_state": {"method": "r²SCAN", "program": "our DFT code", "energy_above_hull_meV_per_atom": 22, "magnetic_order": "antiferromagnetic"}, "notes_on_the_results": {"notes": ["The remaining notes are on the crystal's structure and ground state.", "A non-collinear magnetic order, of which none was calculated, is likely to be lower.", "Without a U, the gap in r²SCAN of a compound with moments on an open d shell can be several times too narrow."]}, "run_times": {"this_property": ["Our DFT code, r²SCAN single point with density of states, 2 runs (18 atoms, 96 k-points, 768-point k-mesh for the density of states, spin-polarised): 71 to 80 s each on 16 vCPUs (AMD EPYC).", "Of these, the runs added for the analysis of the shells (methods run: r²SCAN) used 19 vCPU-minutes.", "Of these, the runs added for the analysis of the band edges (methods run: r²SCAN) used 21 vCPU-minutes.", "A calculation may also rest on runs that weren't added for it."]}}